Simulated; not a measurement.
{"formula": "Tl2Zn(H2P2O7)2·2H2O", "space_group": "P-1", "property": "electric field gradients and quadrupole couplings", "method": {"name": "r²SCAN", "program": "dft", "known_error": "In our tests on 74 crystals, 83 quadrupole couplings of various elements lay typically 10% from the measured ones, and within 25% four times in five, though small ones can be far off."}, "notes": ["The gradients are for atoms at rest. Vzz is the tensor's principal value of largest size. A coupling is the size of eQVzz/h, for the isotope's tabulated quadrupole moment Q (Stone, IAEA, INDC(NDS)-0833, 2021). A site's number counts its element's sites in the structure's order.", "Spin–orbit coupling is left out, which can move the gradients at and beside Tl. In our tests it moved some heavy elements' by next to nothing, and Bi's in Bi₂Se₃ by over half.", "We haven't compared a gradient at Tl with measurement, so the known error doesn't cover it.", "Our tests had no ²H. Where water or a CH₃, NH₃ or NH₄ group turns, a measured coupling is an average, and can be far smaller.", "The remaining notes are on the crystal's structure and ground state.", "The gap in r²SCAN is typically 20 to 30% too narrow, by our tests.", "With spin–orbit coupling a gap in r²SCAN is usually too narrow, so it needn't be nearer the real one than the gap without."], "caution": "Some of these results are doubtful; see the notes after them.", "structure": {"cell": {"a": 6.94, "b": 7.408, "c": 7.652, "alpha": 81.05, "beta": 72.29, "gamma": 85.02}, "sites": [["Tl", "2i", 0.3945, 0.7758, 0.1995], ["Zn", "1a", 0, 0, 0], ["H", "2i", 0.1223, 0.1839, 0.6484], ["H", "2i", 0.1108, 0.3203, 0.7909], ["H", "2i", 0.2369, 0.4587, 0.0387], ["H", "2i", 0.4375, 0.2331, 0.4189], ["P", "2i", 0.163, 0.2288, 0.2602], ["P", "2i", 0.2521, 0.6944, 0.7456], ["O", "2i", 0.0497, 0.2122, 0.7735], ["O", "2i", 0.0755, 0.7376, 0.6457], ["O", "2i", 0.1937, 0.1078, 0.1118], ["O", "2i", 0.247, 0.1558, 0.4175], ["O", "2i", 0.2506, 0.4206, 0.1697], ["O", "2i", 0.2276, 0.5007, 0.8441], ["O", "2i", 0.2466, 0.8384, 0.8656], ["O", "2i", 0.4398, 0.7072, 0.5704]], "relaxed_in": "r²SCAN", "starting_structure": "a calculated one from the Materials Project"}, "values": {"sites": {"Tl": {"Vzz_1e21_V_per_m2": -7.23, "asymmetry": 0.29}, "Zn": {"Vzz_1e21_V_per_m2": 0.54, "asymmetry": 0.69, "Vzz_axis": "at 70° to its shortest bond (to O)", "isotope": "67Zn", "quadrupole_coupling_size_MHz": 1.61, "highest_NQR_line_MHz": 0.447}, "H1": {"Vzz_1e21_V_per_m2": 3.32, "asymmetry": 0.13, "isotope": "2H", "quadrupole_coupling_size_MHz": 0.23, "highest_NQR_line_MHz": 0.179}, "H2": {"Vzz_1e21_V_per_m2": 3.33, "asymmetry": 0.13, "isotope": "2H", "quadrupole_coupling_size_MHz": 0.23, "highest_NQR_line_MHz": 0.18}, "H3": {"Vzz_1e21_V_per_m2": 1.93, "asymmetry": 0.18, "isotope": "2H", "quadrupole_coupling_size_MHz": 0.134, "highest_NQR_line_MHz": 0.106}, "H4": {"Vzz_1e21_V_per_m2": 2.1, "asymmetry": 0.15, "isotope": "2H", "quadrupole_coupling_size_MHz": 0.145, "highest_NQR_line_MHz": 0.114}, "P1": {"Vzz_1e21_V_per_m2": 5.18, "asymmetry": 0.99}, "P2": {"Vzz_1e21_V_per_m2": 5.46, "asymmetry": 0.73}, "O1": {"Vzz_1e21_V_per_m2": -12.8, "asymmetry": 0.75, "isotope": "17O", "quadrupole_coupling_size_MHz": 7.92, "highest_NQR_line_MHz": 2.18}, "O2": {"Vzz_1e21_V_per_m2": 12.6, "asymmetry": 0.56, "isotope": "17O", "quadrupole_coupling_size_MHz": 7.8, "highest_NQR_line_MHz": 2.22}, "O3": {"Vzz_1e21_V_per_m2": 8.42, "asymmetry": 0.31, "isotope": "17O", "quadrupole_coupling_size_MHz": 5.21, "highest_NQR_line_MHz": 1.53}, "O4": {"Vzz_1e21_V_per_m2": 8.27, "asymmetry": 0.21, "isotope": "17O", "quadrupole_coupling_size_MHz": 5.12, "highest_NQR_line_MHz": 1.52}, "O5": {"Vzz_1e21_V_per_m2": 10.7, "asymmetry": 0.8, "isotope": "17O", "quadrupole_coupling_size_MHz": 6.65, "highest_NQR_line_MHz": 1.82}, "O6": {"Vzz_1e21_V_per_m2": 8.27, "asymmetry": 0.32, "isotope": "17O", "quadrupole_coupling_size_MHz": 5.12, "highest_NQR_line_MHz": 1.51}, "O7": {"Vzz_1e21_V_per_m2": 8.47, "asymmetry": 0.51, "isotope": "17O", "quadrupole_coupling_size_MHz": 5.25, "highest_NQR_line_MHz": 1.5}, "O8": {"Vzz_1e21_V_per_m2": 11.3, "asymmetry": 0.84, "isotope": "17O", "quadrupole_coupling_size_MHz": 6.98, "highest_NQR_line_MHz": 1.9}}}, "ground_state": {"method": "r²SCAN", "program": "dft", "energy_above_hull_meV_per_atom": 0, "magnetic_order": "none"}, "notes_on_the_results": {"notes": ["Where the asymmetry is near 1, Vzz's sign and axis say little."]}, "run_times": {"this_property": ["r²SCAN single point with electric field gradients (31 atoms, 120 k-points): 15 s on 16 vCPUs (AMD EPYC)."]}}